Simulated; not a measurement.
{"formula": "Cu2ZnGeS4", "space_group": "I-4", "property": "self-trapping of a carrier as a small polaron", "of": {"carrier": "hole"}, "method": {"name": "r²SCAN supercell at one k-point, searched from several distortions in PBEsol, with the carrier's self-interaction avoided by taking its energy from an orbital of the distorted, neutral cell and its forces from a run with a twentieth of it", "program": "VASP 6.6.1, with our DFT code for the permittivities", "known_error": "In 34 cases in oxides and halides, of which only three were free holes, it agreed with measurement on whether a carrier traps itself."}, "notes": ["A starting distortion around a single atom was calculated for Cu and S, and for no other element.", "Only a few of the crystal's bonds and sites were distorted, so a trap elsewhere isn't ruled out.", "The remaining notes are on the crystal's structure and ground state.", "r²SCAN puts Cu's and Ag's filled d levels too high, so such a compound's gap is typically 0.6 to 1.1 eV too narrow, and can close."], "structure": {"cell": {"a": 5.308, "c": 10.526}, "sites": [["Cu", "2a", 0, 0, 0], ["Cu", "2c", 0, 0.5, 0.25], ["Zn", "2b", 0, 0, 0.5], ["Ge", "2d", 0, 0.5, 0.75], ["S", "8g", 0.2423, 0.2501, 0.8729]], "relaxed_in": "r²SCAN", "starting_structure": "a calculated one from the Materials Cloud three-dimensional crystals database, as copied in the data set Massive Atomic Diversity"}, "values": {"trapping_energy_eV": 0.0}, "ground_state": {"method": "r²SCAN", "program": "our DFT code", "energy_above_hull_meV_per_atom": 0, "magnetic_order": "none"}, "notes_on_the_results": {"notes": ["The supercell has 48 atoms, and its images lie 9.9 Å apart. In that cell, at one mean-value k-point, away from Γ, VASP relaxed seven starting distortions with PBEsol, in which none bound the hole, and then the likeliest of them with r²SCAN. In r²SCAN, at that k-point, the undistorted cell's highest filled orbital is 62% on Cu and 33% on S, counting only what lies within spheres about the atoms.", "No self-trapped hole was found. From the likeliest starting structure it spread too far to count as localised in both functionals, even when the forces that it exerts on the atoms were artificially increased. So the trapping energy is given as 0. A large polaron, wider than the cell, isn't ruled out."]}, "run_times": {"this_property": ["Our DFT code, r²SCAN single point (8 atoms, 75 k-points): 6 s on 4 vCPUs (AMD EPYC).", "Our DFT code, r²SCAN DFPT Γ-point phonons, permittivity and Born charges with their ground state (8 atoms, 144 k-points, 9×9×9 k-mesh for the density and further k-points of its own for the field's response): 57 s on 16 vCPUs (AMD EPYC).", "pydefect, finite-size charge corrections: 3 s on 4 vCPUs (AMD EPYC)."]}}